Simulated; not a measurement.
{"formula": "Sc2HfZn5", "space_group": "I4/mmm", "property": "relaxed structure and formation energy", "method": {"name": "r²SCAN", "program": "dft", "known_error": "On alloys and other crystals with few anions or none in our tests, it missed measured formation enthalpies by 0.05 eV per atom and volumes by 1.5% on average. Its competing phases and elements may have used any of our builds. Put on one zero, their energies agreed within 0.13 meV per atom in nine of ten, but about one magnetic run in fifty ended in another state."}, "notes": ["A learned potential took the relaxation's first steps, and DFT finished it. No distortion of lower symmetry was looked for, except any that an order of spins or orbitals brings, so the crystal may be unstable against one.", "The values with spin–orbit coupling rest on a further run, with no atom moved and the spins started along c. All the others leave it out.", "The hull is built from a list of measured and predicted phases of these elements, in the same method. Most of those were relaxed by a learned potential and then loosely by DFT, which in a few left the potential's cell as it was.", "In our tests the cohesive energies of 22 transition metals missed by 0.4 eV per atom on average, and a compound carries its elements' errors in proportion.", "The states at the Fermi level are averaged over about 0.1 eV.", "A label such as Zn1 counts that element's sites, in the structure's order.", "The formation energy is relative to hcp Sc (ferromagnetic in r²SCAN, unlike the real metal; the moments lower that metal by about 40 meV per Sc atom), hcp Hf and hcp Zn.", "Our list of phases has no other structure of this formula, so none was compared."], "caution": "Some of these results are doubtful; see the notes after them.", "structure": {"cell": {"a": 4.512, "c": 13.309}, "sites": [["Sc", "4e", 0, 0, 0.2586], ["Hf", "2a", 0, 0, 0], ["Zn", "2b", 0, 0, 0.5], ["Zn", "8g", 0, 0.5, 0.1172]], "relaxed_in": "r²SCAN", "before_relaxation": {"source": "a calculated one from the Alexandria database", "space_group": "I4/mmm", "cell": {"a": 4.549, "c": 13.439}, "sites": [["Sc", "4e", 0, 0, 0.2579], ["Hf", "2a", 0, 0, 0], ["Zn", "2b", 0, 0, 0.5], ["Zn", "8g", 0, 0.5, 0.1181]]}}, "values": {"formation_energy_eV_per_atom": -0.288, "energy_above_hull_meV_per_atom": 78, "cohesive_energy_eV_per_atom": 3.01, "band_gap_eV": 0.0, "states_at_fermi_level_per_eV_per_atom": 0.44, "unenhanced_sommerfeld_coefficient_mJ_per_K2_per_mol_of_atoms": 1.04, "density_g_per_cm3": 7.3, "volume_Å3_per_atom": 16.93, "magnetic_order": "ferromagnetic", "kind_of_order_is_decided_in_this_method": false, "net_moment_μB_per_formula_unit": 0.53, "formation_energy_with_spin_orbit_eV_per_atom": -0.287, "band_gap_with_spin_orbit_eV": 0.0, "dimensions_of_bonding": 3, "is_polar": false, "nearest_neighbours_Å": {"Hf–Zn": 2.74, "Zn–Zn": 2.74, "Sc–Zn": 2.8}, "neighbours": {"Sc": "9 Zn (4 at 2.80, 4 at 2.94 and 1 at 3.21 Å), 4 Sc at 3.20 Å and 1 Hf at 3.44 Å", "Hf": "12 Zn (8 at 2.74 and 4 at 3.19 Å) and 2 Sc at 3.44 Å", "Zn1": "8 Zn at 2.74 Å, 4 Hf at 3.19 Å and 2 Sc at 3.21 Å", "Zn2": "2 Hf at 2.74 Å, 7 Zn (2 at 2.74, 1 at 3.12 and 4 at 3.19 Å) and 4 Sc (2 at 2.80 and 2 at 2.94 Å)"}, "lowest_mixture_of_other_formulas": [{"formula": "ScZn2", "space_group": "P6/mmm", "share_of_atoms": 0.75, "formation_energy_eV_per_atom": -0.407, "structure_is_by_analogy": true}, {"formula": "Hf6Zn7", "space_group": "R-3m", "share_of_atoms": 0.203, "formation_energy_eV_per_atom": -0.256, "structure_is_from": "OQMD"}, {"formula": "Hf2Zn", "space_group": "I4/mmm", "share_of_atoms": 0.047, "formation_energy_eV_per_atom": -0.202, "structure_is_from": "the Materials Project"}], "energy_above_that_mixture_meV_per_atom": 78}, "notes_on_the_results": {"notes": ["The magnetic order is undecided, since a rougher run with opposed spins, which are slight within the atomic spheres, ended near or below parallel spins and wasn't followed up. DFT often gives a metal weak moments that the real one lacks, so this one's may not be real.", "Its states at the Fermi level have no value with spin–orbit coupling, since the ground state and the further runs with it and without it don't all have the same net moment, which may or may not be the coupling's doing."]}, "run_times": {"relaxation_and_ground_state": ["The learned potential PET-MAD, first guess at the structure, which DFT may not use (8 atoms): 12 s on 4 vCPUs (AMD EPYC).", "r²SCAN single point, 9 runs (8 atoms): from 8 s (400 k-points, light settings) to 28 s (400 k-points, spin-polarised, light settings) on 4 vCPUs (AMD EPYC), summing to 2.3 min.", "r²SCAN single point, 7 runs (spin-polarised, light settings): from 13 s (16 atoms, 196 k-points) to 58 s (16 atoms, 288 k-points) on 16 vCPUs (AMD EPYC), summing to 3.4 min.", "r²SCAN relaxation, 2 runs (8 atoms, 5 steps): 9 s (800 k-points) and 14 s (256 k-points, spin-polarised) on 16 vCPUs (AMD EPYC).", "r²SCAN single point with band energies (8 atoms, 800 k-points, bands at 172 k-points, spin-polarised): 22 s on 16 vCPUs (AMD EPYC).", "r²SCAN single point with density of states (8 atoms, 147 k-points, 1,176-point k-mesh for the density of states, spin-polarised): 12 s on 16 vCPUs (AMD EPYC).", "r²SCAN+SOC single point with density of states (8 atoms, 147 k-points, 1,176-point k-mesh for the density of states): 25 s on 16 vCPUs (AMD EPYC).", "Together these used 87 vCPU-minutes."]}}